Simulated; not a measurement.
{"formula": "LiBaScS3", "space_group": "Cmcm", "property": "refractive index and optical absorption", "method": {"name": "r²SCAN by independent particles, moved to HSE06's gap, without excitons, local fields, phonons or spin–orbit coupling", "program": "dft", "known_error": "In our tests on 54 crystals with direct gaps over 1.2 eV, it missed the refractive index measured below the gap by 3% on average, while Abbe numbers were about a quarter too high, and absorption near the edge was often only half the measured."}, "notes": ["The onsets share the error of HSE06's gap. In our tests on 150 semiconductors to which it gave 1 to 4 eV, HSE06 missed the measured gap by 0.3 eV on average, and was up to about 1 eV too narrow in ionic ones.", "Coordinates of k are in the reciprocal axes of the conventional cell.", "The remaining notes are on the crystal's structure and ground state.", "The gap in r²SCAN is typically 20 to 30% too narrow, by our tests."], "structure": {"cell": {"a": 3.965, "b": 13.385, "c": 9.836}, "sites": [["Li", "4c", 0, 0.4702, 0.25], ["Ba", "4c", 0, 0.7442, 0.25], ["Sc", "4a", 0, 0, 0], ["S", "4c", 0, 0.0616, 0.25], ["S", "8f", 0, 0.374, 0.0519]], "relaxed_in": "r²SCAN", "starting_structure": "a calculated one, made by putting other elements into a structure from the Materials Project or the Crystallography Open Database and relaxing it with the learned potential PET-OMat"}, "values": {"refractive_index_at_long_wavelengths": 2.36, "electronic_permittivity": 5.55, "refractive_index_at_589_nm": 2.5, "refractive_index_at_589_nm_by_polarisation": {"along a": 2.56, "along b": 2.44, "along c": 2.51}, "birefringence_at_long_wavelengths": 0.077, "birefringence_at_589_nm": 0.112, "abbe_number": null, "onset_of_direct_absorption_at_1_per_μm_eV": 2.98, "onset_above_band_gap_eV": 0.58, "onset_of_direct_absorption_at_10_per_μm_eV": 3.62, "direct_absorption_at_589_nm_per_μm": 0, "efficiency_of_an_ideal_solar_cell_0.5_μm_thick_by_direct_absorption_percent": 4.4}, "ground_state": {"method": "r²SCAN", "program": "dft", "energy_above_hull_meV_per_atom": 3, "magnetic_order": "none"}, "notes_on_the_results": {"notes": ["Every transition is moved up by 0.60 eV, which makes the least direct gap 2.65 eV, as in HSE06. The band gap in HSE06 is 2.41 eV, and without phonons nothing is absorbed between the two.", "The transition across r²SCAN's least direct gap, at the zone-boundary point k = (0, 1, 0), is weak: its Kane energy 2|p|²/m is 0.11 eV, as a mean over polarisations (0.00 along a, 0.00 along b and 0.33 along c). The first transition at that point whose mean Kane energy is 1 eV or more lies 0.96 eV higher.", "Direct absorption that is under 1 per μm, but can still matter in a thick piece, begins at the least direct gap of 2.65 eV.", "Some polarisation reaches 1 per μm at 2.96 eV, and at 3.22 eV all of them do, a spread of 0.26 eV. By axis, it is first reached at 2.96 eV along a, 3.09 eV along b and 3.22 eV along c.", "Up to 10 eV, the mean ε₂, smoothed by 0.1 eV, has peaks of 7.6 at 4.4 eV, 6.8 at 5.3 eV and 7.7 at 7.4 eV.", "The mean index rises by 0.1334 from 656 to 486 nm, for an Abbe number of 11.3, which doesn't count, since the crystal absorbs at or near those wavelengths.", "Sunlight (AM1.5G) offers 7.4 mA/cm² above the band gap of 2.41 eV, of which a film 500 nm thick on a mirror, with no reflection at its front, absorbs 2.3 by direct transitions. With only the radiative loss of a perfect absorber with that gap, a film's efficiency would be 4.4%."]}, "run_times": {"this_property": ["HSE06 single point with band energies (12 atoms, 48 k-points, bands at 1 k-point): 11 s on 16 vCPUs (AMD EPYC).", "r²SCAN single point with independent-particle optics (12 atoms, 80 k-points, 40-point k-mesh for the optics, 112 bands, k·p interpolation between the k-points): 2.1 min on 4 vCPUs (Intel Xeon).", "r²SCAN single point with independent-particle optics (12 atoms, 80 k-points, 1 k-point for the optics, 41 empty bands): 17 s on 4 vCPUs (Intel Xeon).", "Together these used 12 vCPU-minutes."]}}